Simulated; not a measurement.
{"material": "amorphous SiO₂/largely crystalline HfO₂ with an oxide layer of Ac", "family": "dipole layers between amorphous silica and largely crystalline hafnia", "design": {"dopant": "Ac", "codopant": null, "share": 50}, "added_cations_1e14_per_cm2": {"Ac": 7.26}, "method": "Learned potentials made this structure. NEP89 quenched the two films, and PET-MAD relaxed them, and then, with every mass set to 25 u, melted the middle of the stack at 5000 K, held it at 3200 K for 4.5 ps, cooled it to 1400 K in 9 ps and then to 100 K, and relaxed it. r²SCAN at 500 eV (PAW, Γ point, dipole correction) then relaxed it for up to 12 steps, towards 0.12 eV/Å. Atoms tagged 0 stayed where the potentials put them, and those tagged 2 moved as one body. The undoped stacks' and crystalline oxides' values were calculated beforehand in the DFT code, with the same PAW files. A threshold shift is the vacuum step of a blank, which is the same stack with a layer of HfO₂, less this stack's.", "check_against_measurements": "This method missed its check: for six elements, differences between mean shifts were 0.32 V off, where 0.25 was allowed and predicting no change gives 0.44. That supports a large change's direction, and not its size. The other quantities are unchecked. No measured shift was compared for Ac.", "limits": "There is no silicon channel, gate metal or fixed charge, and the layer was put at the interface by hand. The potentials have no explicit long-range electrostatics. PET-MAD's energies favour large dipoles more than r²SCAN's do, so it probably exaggerates differences between layers. The slab's free faces can set its gap. The melt's height is fixed by an assumed volume for each oxide, which the added thickness mostly repeats.", "note": "This is one small glass. Its step scatters from glass to glass by 0.6 to 1.2 V, depending on the layer, so only the mean of many is a prediction. A state's shares are as the DFT code divides it among the atoms, and another division would give other shares.", "zero_of_the_shifts": "The blank only adds HfO₂ to HfO₂, which should shift nothing, yet its vacuum step lies 0.26 ± 0.05 V from that of the stack with no layer, for an unknown cause. So the zero of these shifts is unsure by about that much, and those from the blank were mostly more negative than the measured ones.", "threshold_shift_of_all_cells_V": {"mean": -0.705, "standard_error": 0.076, "cells": 128, "mean_from_the_stack_with_no_layer": -0.44}, "r2SCAN": {"vacuum_step_hafnia_less_silica_eV": -0.079, "slab_gap_eV": 4.068, "highest_filled_state_shares": {"Si": 0.0, "O": 0.95, "Hf": 0.05, "Ac": 0.0}, "lowest_empty_state_shares": {"Si": 0.05, "O": 0.65, "Hf": 0.16, "Ac": 0.14}, "threshold_shift_V": -1.447, "largest_force_left_eV_per_angstrom": 0.075, "dopants": {"Ac": {"effective_coordination_number": 5.65, "oxygen_bond_angstrom": 2.548, "share_of_its_oxygens_on_Si": 0.47, "share_of_its_oxygens_on_Hf": 0.67}}, "Si_O_Si_bridges": 41, "oxygens_on_one_Si": 14, "O_O_bonds": 0}, "structure_from_the_learned_potentials": {"cell_angstrom": [10.5, 10.5, 30.0], "elements": "Si Si O O Si O Si O Si Si O O O O O O Si O O Si O O Si O O O O O Si O O O O Si O O Si Si O O Si O Si Si O O Si Si O O O O O O Si O O O O O O O Si O O Si O Si Si O O Si O O O Hf Hf O Hf Hf O Hf Hf O O O O O O Hf O O O O O O O O O Hf Hf O O O Hf Hf O O O Hf O O O O Hf O Hf O O Hf Hf O Hf Hf Hf Hf O O O O O Hf O Hf O O O O O Hf O O O Hf O O O Ac O O Ac Ac Ac O Ac O Ac O O Ac O O O Ac", "tags": "10101111000111100010000110110000000110011110001110101001110001100001000111221222111212212211122122212112111212222121112212112121112222112121112211111111111111111111", "positions_angstrom": [[10.464, 5.157, 11.101], [3.743, 7.962, 6.268], [8.802, 0.048, 12.95], [6.683, 7.696, 8.163], [6.065, 8.354, 11.319], [1.261, 7.873, 9.634], [4.995, 0.23, 14.842], [2.728, 5.652, 9.352], [7.82, 4.75, 7.321], [2.595, 2.684, 7.597], [5.491, 1.182, 6.434], [0.448, 1.838, 13.583], [5.143, 2.579, 12.536], [4.356, 5.024, 13.073], [6.278, 9.643, 10.277], [7.615, 5.301, 8.839], [2.109, 6.927, 8.577], [10.08, 1.79, 8.433], [6.226, 6.924, 10.538], [6.416, 6.373, 9.047], [4.412, 10.348, 8.396], [3.906, 3.559, 7.916], [4.159, 0.345, 6.86], [9.922, 8.115, 13.135], [5.902, 5.42, 15.258], [9.396, 4.462, 7.157], [6.748, 4.368, 11.879], [4.441, 0.84, 10.787], [6.806, 7.455, 6.551], [1.114, 6.364, 7.445], [6.284, 1.548, 8.931], [2.072, 2.208, 9.033], [2.573, 7.153, 5.416], [4.028, 4.717, 9.037], [5.128, 5.672, 8.384], [0.337, 4.046, 9.907], [10.069, 7.875, 9.681], [6.64, 1.864, 7.365], [7.368, 5.939, 6.295], [9.476, 4.28, 12.087], [1.12, 1.244, 12.221], [2.552, 2.088, 12.157], [8.904, 9.054, 12.281], [9.496, 8.738, 6.623], [3.752, 9.564, 5.968], [1.523, 3.654, 6.924], [4.026, 1.441, 12.207], [0.55, 2.477, 9.557], [4.463, 4.166, 10.505], [0.493, 5.216, 5.228], [3.749, 6.914, 14.725], [6.892, 3.44, 7.088], [7.368, 8.427, 12.345], [9.544, 8.254, 8.184], [1.056, 6.641, 5.853], [9.747, 6.391, 10.256], [9.478, 8.978, 10.734], [0.172, 1.694, 10.944], [3.296, 7.754, 7.832], [2.926, 1.389, 6.707], [8.011, 1.134, 6.968], [1.491, 10.204, 12.153], [5.186, 4.16, 11.972], [10.473, 7.84, 5.67], [5.292, 7.533, 5.935], [9.605, 1.288, 6.94], [10.063, 10.273, 6.558], [5.377, 0.31, 9.595], [0.107, 3.94, 6.22], [7.954, 8.522, 6.081], [10.096, 2.412, 5.831], [4.359, 5.401, 14.679], [0.654, 2.178, 21.204], [0.276, 9.344, 20.948], [1.871, 4.008, 22.955], [8.591, 0.507, 24.337], [4.539, 0.63, 20.637], [4.589, 7.513, 22.762], [3.344, 0.509, 24.347], [6.005, 2.259, 23.236], [1.538, 9.045, 14.711], [1.449, 9.549, 19.095], [2.859, 8.214, 16.139], [9.842, 4.012, 22.751], [3.32, 2.484, 20.539], [9.841, 0.51, 22.755], [4.64, 2.263, 24.713], [1.193, 6.802, 15.989], [4.59, 0.513, 22.759], [0.758, 5.759, 23.237], [0.752, 7.671, 18.978], [5.699, 9.462, 21.001], [6.1, 4.013, 18.859], [9.839, 7.511, 22.752], [1.87, 7.511, 22.957], [5.36, 0.763, 18.822], [9.888, 2.262, 24.711], [7.448, 9.26, 24.761], [7.448, 5.755, 24.766], [10.233, 7.957, 15.099], [6.005, 9.259, 23.239], [3.578, 4.373, 15.66], [10.126, 1.085, 16.229], [2.198, 2.26, 24.772], [10.072, 2.448, 17.802], [6.976, 10.286, 18.371], [0.778, 3.699, 18.933], [2.199, 9.26, 24.771], [0.31, 0.763, 18.919], [3.343, 7.51, 24.349], [7.12, 0.509, 22.945], [4.59, 4.017, 22.761], [1.87, 0.51, 22.959], [3.284, 5.002, 19.867], [0.757, 2.259, 23.24], [5.872, 2.235, 21.132], [8.517, 0.654, 15.071], [5.888, 5.63, 21.053], [9.889, 9.256, 24.711], [8.594, 7.506, 24.338], [8.008, 4.256, 19.433], [7.447, 2.257, 24.76], [9.684, 0.752, 20.663], [10.162, 7.207, 20.575], [0.756, 9.259, 23.24], [1.719, 3.784, 20.657], [7.12, 4.01, 22.946], [3.129, 9.694, 20.075], [6.564, 10.483, 14.602], [8.724, 6.059, 19.873], [7.117, 7.507, 22.953], [3.343, 4.009, 24.348], [9.889, 5.757, 24.708], [8.593, 4.007, 24.336], [3.514, 7.268, 17.762], [8.854, 2.471, 19.732], [4.64, 5.76, 24.723], [2.083, 9.809, 17.21], [2.197, 5.76, 24.768], [4.901, 3.932, 20.59], [6.464, 8.493, 17.755], [0.829, 5.71, 21.108], [4.642, 9.262, 24.717], [6.003, 5.757, 23.244], [8.802, 9.17, 15.702], [8.157, 2.594, 14.402], [0.764, 3.364, 16.363], [10.077, 4.404, 14.454], [4.661, 8.361, 12.053], [4.595, 1.529, 15.705], [4.735, 7.549, 19.995], [2.324, 8.012, 12.438], [7.999, 2.432, 11.931], [8.301, 10.136, 19.793], [1.896, 1.082, 15.434], [8.957, 6.405, 15.17], [6.699, 7.782, 15.464], [4.093, 0.394, 13.455], [7.585, 1.08, 16.918], [6.21, 3.182, 16.452], [8.576, 3.887, 17.556], [1.068, 5.771, 12.107], [4.442, 9.37, 15.524], [2.161, 5.205, 17.532]]}, "structure_after_r2SCAN": {"cell_angstrom": [10.5, 10.5, 30.0], "elements": "Si Si O O Si O Si O Si Si O O O O O O Si O O Si O O Si O O O O O Si O O O O Si O O Si Si O O Si O Si Si O O Si Si O O O O O O Si O O O O O O O Si O O Si O Si Si O O Si O O O Hf Hf O Hf Hf O Hf Hf O O O O O O Hf O O O O O O O O O Hf Hf O O O Hf Hf O O O Hf O O O O Hf O Hf O O Hf Hf O Hf Hf Hf Hf O O O O O Hf O Hf O O O O O Hf O O O Hf O O O Ac O O Ac Ac Ac O Ac O Ac O O Ac O O O Ac", "tags": "10101111000111100010000110110000000110011110001110101001110001100001000111221222111212212211122122212112111212222121112212112121112222112121112211111111111111111111", "positions_angstrom": [[10.47, 5.156, 11.061], [3.743, 7.962, 6.268], [8.826, 0.036, 12.831], [6.683, 7.696, 8.163], [6.114, 8.363, 11.309], [1.267, 7.886, 9.606], [4.997, 0.139, 14.694], [2.738, 5.66, 9.338], [7.82, 4.75, 7.321], [2.595, 2.684, 7.597], [5.491, 1.182, 6.434], [0.372, 1.794, 13.493], [5.113, 2.549, 12.512], [4.348, 5.014, 12.923], [6.3, 9.665, 10.264], [7.615, 5.301, 8.839], [2.109, 6.927, 8.577], [10.08, 1.79, 8.433], [6.23, 6.934, 10.521], [6.416, 6.373, 9.047], [4.412, 10.348, 8.396], [3.906, 3.559, 7.916], [4.159, 0.345, 6.86], [10.005, 8.109, 12.998], [5.972, 5.406, 15.025], [9.396, 4.462, 7.157], [6.736, 4.301, 11.705], [4.4, 0.866, 10.723], [6.806, 7.455, 6.551], [1.114, 6.364, 7.445], [6.284, 1.548, 8.931], [2.072, 2.208, 9.033], [2.573, 7.153, 5.416], [4.028, 4.717, 9.037], [5.128, 5.672, 8.384], [0.339, 4.074, 9.826], [10.081, 7.873, 9.666], [6.64, 1.864, 7.365], [7.368, 5.939, 6.295], [9.48, 4.28, 12.012], [1.084, 1.226, 12.154], [2.515, 2.091, 12.128], [8.959, 9.046, 12.202], [9.496, 8.738, 6.623], [3.752, 9.564, 5.968], [1.523, 3.654, 6.924], [3.984, 1.434, 12.159], [0.553, 2.503, 9.539], [4.421, 4.079, 10.452], [0.493, 5.216, 5.228], [3.724, 6.827, 14.61], [6.892, 3.44, 7.088], [7.437, 8.394, 12.291], [9.544, 8.254, 8.184], [1.056, 6.641, 5.853], [9.746, 6.396, 10.216], [9.465, 9.01, 10.638], [0.138, 1.722, 10.894], [3.296, 7.754, 7.832], [2.926, 1.389, 6.707], [8.011, 1.134, 6.968], [1.478, 10.205, 12.003], [5.189, 4.1, 11.893], [10.473, 7.84, 5.67], [5.292, 7.533, 5.935], [9.605, 1.288, 6.94], [10.063, 10.273, 6.558], [5.377, 0.312, 9.594], [0.107, 3.94, 6.22], [7.954, 8.522, 6.081], [10.096, 2.412, 5.831], [4.411, 5.359, 14.53], [0.65, 2.149, 20.971], [0.294, 9.296, 20.745], [1.844, 3.96, 22.706], [8.564, 0.459, 24.088], [4.507, 0.587, 20.391], [4.562, 7.465, 22.513], [3.317, 0.462, 24.098], [5.978, 2.211, 22.988], [1.566, 9.001, 14.563], [1.46, 9.492, 18.904], [2.863, 8.178, 15.998], [9.815, 3.964, 22.502], [3.324, 2.417, 20.314], [9.814, 0.462, 22.506], [4.613, 2.215, 24.464], [1.19, 6.78, 15.872], [4.563, 0.465, 22.51], [0.731, 5.712, 22.988], [0.697, 7.647, 18.726], [5.732, 9.461, 20.76], [6.134, 3.968, 18.609], [9.812, 7.463, 22.503], [1.843, 7.464, 22.708], [5.315, 0.767, 18.591], [9.861, 2.214, 24.462], [7.421, 9.212, 24.512], [7.421, 5.707, 24.517], [10.25, 7.924, 14.976], [5.978, 9.212, 22.99], [3.741, 4.259, 15.519], [10.107, 1.055, 16.097], [2.17, 2.212, 24.524], [10.117, 2.398, 17.634], [6.93, 10.248, 18.22], [0.785, 3.691, 18.74], [2.172, 9.212, 24.523], [0.36, 0.714, 18.732], [3.316, 7.462, 24.1], [7.093, 0.461, 22.696], [4.563, 3.969, 22.512], [1.843, 0.462, 22.71], [3.304, 4.929, 19.64], [0.73, 2.211, 22.992], [5.876, 2.18, 20.901], [8.519, 0.614, 14.959], [5.905, 5.549, 20.837], [9.862, 9.208, 24.462], [8.567, 7.458, 24.089], [8.04, 4.213, 19.139], [7.42, 2.209, 24.511], [9.694, 0.707, 20.428], [10.137, 7.167, 20.316], [0.729, 9.211, 22.991], [1.739, 3.749, 20.441], [7.093, 3.962, 22.698], [3.142, 9.623, 19.87], [6.562, 10.452, 14.41], [8.718, 6.024, 19.581], [7.09, 7.46, 22.704], [3.316, 3.961, 24.099], [9.862, 5.709, 24.459], [8.566, 3.959, 24.087], [3.51, 7.23, 17.607], [8.868, 2.424, 19.49], [4.613, 5.712, 24.474], [2.119, 9.782, 17.046], [2.17, 5.712, 24.519], [4.925, 3.871, 20.332], [6.435, 8.45, 17.644], [0.807, 5.679, 20.866], [4.615, 9.214, 24.469], [5.976, 5.709, 22.996], [8.816, 9.146, 15.529], [8.095, 2.557, 14.301], [0.881, 3.254, 16.204], [9.966, 4.321, 14.441], [4.731, 8.382, 12.058], [4.563, 1.413, 15.572], [4.827, 7.508, 19.72], [2.355, 7.988, 12.381], [8.054, 2.37, 11.823], [8.335, 10.091, 19.568], [1.942, 1.085, 15.299], [8.955, 6.425, 15.008], [6.706, 7.753, 15.276], [4.051, 0.32, 13.335], [7.543, 0.995, 16.757], [6.165, 3.115, 16.208], [8.643, 3.848, 17.282], [1.115, 5.763, 12.002], [4.487, 9.261, 15.365], [2.225, 5.142, 17.316]]}, "run_times": ["melt and quench of 2 cells with the learned potential PET-MAD, 64 runs (164 atoms): 2,915 to 5,634 s each on 4 vCPUs (AMD EPYC, Intel Xeon).", "r²SCAN relaxation, 128 runs (164 atoms): 361 to 2,056 s each on 16 vCPUs (AMD EPYC, Intel Xeon).", "HSE06 single point, 4 runs (164 atoms): 862 to 1,192 s each on 16 vCPUs (AMD EPYC)."]}